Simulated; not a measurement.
{"formula": "SnSb2Te3", "space_group": "P-3m1", "property": "plasma frequency and Fermi velocity", "method": {"name": "r²SCAN+rVV10", "program": "The DFT code and BoltzTraP2 26.3.1", "known_error": "In our tests on 28 metals, its plasma frequencies missed the measured ones by 13% in the median and were mostly too high, most of all in the magnets Fe and FeSn, at 1.7 and 2.6 times the measured."}, "notes": ["BoltzTraP2 interpolated the bands from 1106 irreducible k-points. The sums over the Fermi surface are at 300 K, without spin–orbit coupling. The plasma frequency is Drude's, unscreened. All electrons are taken to have one mean free path λ, which isn't calculated. Correlations that make electrons heavier are left out."], "structure": {"cell": {"a": 4.248, "c": 24.48}, "sites": [["Sn", "2d", "1/3", "2/3", 0.2062], ["Sb", "2c", 0, 0, 0.3691], ["Sb", "2d", "1/3", "2/3", 0.9683], ["Te", "2c", 0, 0, 0.1368], ["Te", "2d", "1/3", "2/3", 0.4402], ["Te", "2d", "1/3", "2/3", 0.711]], "relaxed_in": "r²SCAN+rVV10", "starting_structure": "a calculated one, made by putting other elements into a structure from the Materials Project or the Crystallography Open Database and relaxing it with the learned potential PET-OMat"}, "values": {"plasma_frequency_eV": 2.8, "rms_fermi_velocity_1e5_m_per_s": 4.34, "resistivity_times_mean_free_path_1e-16_ohm_m2": 29.1, "lowest_plasma_frequency_eV": 2.4, "highest_plasma_frequency_eV": 2.98, "resistivity_times_mean_free_path_along_best_axis_1e-16_ohm_m2": 25.9, "resistivity_times_mean_free_path_along_worst_axis_1e-16_ohm_m2": 38.5}, "ground_state": {"method": "r²SCAN+rVV10", "program": "dft", "energy_above_hull_meV_per_atom": 23, "magnetic_order": "none"}, "notes_on_the_results": {"notes": ["The plasma frequency is 2.98 eV in the ab plane and 2.40 along c, with a root mean square of 2.80. On their own k-mesh, these sums have 0.51 states per eV and atom at the Fermi level.", "The resistivity times λ is 25.9 × 10⁻¹⁶ Ω m² in the ab plane and 38.5 along c, with a harmonic mean of 29.1."]}, "run_times": {"this_property": ["r²SCAN+rVV10 single point with band energies, 9 runs (12 atoms, 144 k-points): from 7 s (bands at 32 k-points) to 74 s (bands at 1,106 k-points) on 16 vCPUs (AMD EPYC), summing to 5.0 min.", "BoltzTraP2, band interpolation and Boltzmann transport, 5 runs (12 atoms, 5 bands): from 2 s (32 irreducible k-points) to 8 s (1,106 irreducible k-points) on 4 vCPUs (AMD EPYC), summing to 21 s.", "Together these used 81 vCPU-minutes."]}}